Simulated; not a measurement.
{"formula": "CaAgGa2Al2", "space_group": "P-3m1", "property": "plasma frequency and Fermi velocity", "method": {"name": "r²SCAN", "program": "The DFT code and BoltzTraP2 26.3.1", "known_error": "In our tests on 28 metals, its plasma frequencies missed the measured ones by 13% in the median and were mostly too high, most of all in the magnets Fe and FeSn, at 1.7 and 2.6 times the measured."}, "notes": ["BoltzTraP2 interpolated the bands from 523 irreducible k-points. The sums over the Fermi surface are at 300 K, without spin–orbit coupling. The plasma frequency is Drude's, unscreened. All electrons are taken to have one mean free path λ, which isn't calculated. Correlations that make electrons heavier are left out."], "structure": {"cell": {"a": 4.378, "c": 6.984}, "sites": [["Ca", "1a", 0, 0, 0], ["Ag", "1b", 0, 0, 0.5], ["Ga", "2d", "1/3", "2/3", 0.2489], ["Al", "2d", "1/3", "2/3", 0.6875]], "relaxed_in": "r²SCAN", "starting_structure": "a calculated one from the Alexandria database"}, "values": {"plasma_frequency_eV": 5.3, "rms_fermi_velocity_1e5_m_per_s": 8.56, "resistivity_times_mean_free_path_1e-16_ohm_m2": 15.6, "lowest_plasma_frequency_eV": 4.83, "highest_plasma_frequency_eV": 6.13, "resistivity_times_mean_free_path_along_best_axis_1e-16_ohm_m2": 12.3, "resistivity_times_mean_free_path_along_worst_axis_1e-16_ohm_m2": 18.0}, "ground_state": {"method": "r²SCAN", "program": "dft", "energy_above_hull_meV_per_atom": 124, "magnetic_order": "none"}, "notes_on_the_results": {"notes": ["The plasma frequency is 4.83 eV in the ab plane and 6.13 along c, with a root mean square of 5.30. On their own k-mesh, these sums have 0.28 states per eV and atom at the Fermi level.", "The resistivity times λ is 18.0 × 10⁻¹⁶ Ω m² in the ab plane and 12.3 along c, with a harmonic mean of 15.6."]}, "run_times": {"this_property": ["r²SCAN single point with band energies, 2 runs (6 atoms, 450 k-points): 18 s (bands at 82 k-points) and 29 s (bands at 238 k-points) on 4 vCPUs (Intel Xeon).", "r²SCAN single point with band energies, 3 runs (6 atoms, 450 k-points): from 10 s to 25 s (both of those: bands at 320 k-points) on 16 vCPUs (Intel Xeon), summing to 45 s.", "BoltzTraP2, band interpolation and Boltzmann transport, 3 runs (6 atoms, 6 bands): from 11 s (238 irreducible k-points) to 14 s (82 irreducible k-points) on 4 vCPUs (AMD EPYC), summing to 36 s.", "Together these used 18 vCPU-minutes."]}}